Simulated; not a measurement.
{"formula": "Rb4HCl2F", "space_group": "P2/m", "property": "spin–orbit splittings at the band edges", "method": {"name": "r²SCAN with spin–orbit coupling", "program": "dft", "known_error": "In our tests on 11 semiconductors with no atom heavier than tellurium, r²SCAN's split-off energies were typically 5% under the measured ones (in Carrier and Wei, arXiv:cond-mat/0403409), while its gaps are usually too narrow, and its spin splittings have had only one test against measurement (Sakano et al., arXiv:1205.3005)."}, "notes": ["The bands, and so the gap, were made self-consistent with spin–orbit coupling, with no atom moved.", "The crystal has an inversion, which with time reversal keeps every level twofold, so no band's spins are split.", "Coordinates of k are in the reciprocal axes of the conventional cell.", "The remaining notes are on the crystal's structure and ground state.", "The gap in r²SCAN+rVV10 is typically 20 to 30% too narrow, by our tests."], "structure": {"cell": {"a": 7.492, "b": 4.329, "c": 7.576, "beta": 109.23}, "sites": [["Rb", "2m", 0.2683, 0, 0.7856], ["Rb", "2n", 0.2468, 0.5, 0.2173], ["H", "1a", 0, 0, 0], ["Cl", "1f", 0, 0.5, 0.5], ["Cl", "1g", 0.5, 0, 0.5], ["F", "1e", 0.5, 0.5, 0]], "relaxed_in": "r²SCAN+rVV10", "starting_structure": "a calculated one from the Alexandria database"}, "values": {"r²SCAN_gap_without_the_coupling_eV": 4.39, "r²SCAN_gap_with_the_coupling_eV": 4.39, "valence_top_at": "zone-boundary point k = (0.5, 0.5, 0)", "conduction_bottom_at": "zone-boundary point k = (0.5, 0, 0)", "valence_spin_splitting_meV": 0, "valence_spin_splitting_coefficient_α_eV_Å": 0, "conduction_spin_splitting_meV": 0, "conduction_spin_splitting_coefficient_α_eV_Å": 0}, "ground_state": {"method": "r²SCAN+rVV10", "program": "dft", "energy_above_hull_meV_per_atom": 27, "magnetic_order": "none"}, "notes_on_the_results": {"notes": ["Without the coupling, neither edge is a threefold level that lies clear of the other bands, so no split-off energy is given."]}, "run_times": {"this_property": ["r²SCAN single point, 2 runs (8 atoms): 7 s (48 k-points) and 12 s (168 k-points) on 4 vCPUs (Intel Xeon).", "r²SCAN single point with band energies, 3 runs (8 atoms, 48 k-points): from 8 s (bands at 10 k-points) to 12 s (bands at 47 k-points) on 4 vCPUs (Intel Xeon), summing to 29 s.", "r²SCAN+SOC single point with band energies (8 atoms, 48 k-points, with a search for the band edges over many further k-points): 9 s on 16 vCPUs (Intel Xeon).", "Together these used 5.6 vCPU-minutes."]}}